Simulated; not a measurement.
{"formula": "C8H10Cl3PTi", "space_group": "P-1", "property": "Bader charges", "method": {"name": "r²SCAN+rVV10, with Bader's analysis of the density", "program": "our DFT code", "known_error": "In our tests on over 100 crystals, our DFT code's and VASP's mean charges of an element differed by 0.01 e in the median, and by about 0.3 e at most, in perchlorates, where our DFT code's match a calculation with all the electrons."}, "notes": ["Sites are numbered by element in the order of the structure's list, and are given only where an element's atoms differ by 0.05 e or more.", "A Bader charge is not an oxidation state: in a salt it's usually smaller, and in an alloy it also counts how the atoms share the space.", "Our own script averages the atoms' charges, and gives any maximum of the density on a bond between two like atoms of a non-metal or metalloid to those atoms.", "The remaining notes are on the crystal's structure and ground state.", "In a crystal of molecules, the gap in r²SCAN+rVV10 was typically 35 to 45% narrower than by G₀W₀ in our tests."], "values": {"mean_charges_e": {"Ti": 1.93, "C": -0.23, "P": 1.2, "H": 0.04, "Cl": -0.58}, "charges_of_unlike_sites_e": {"C1": -0.11, "C2": -0.15, "C3": 0.02, "C4": 0.02, "C5": 0.02, "C6": -0.86, "C7": -0.79, "C8": 0.03, "H1": 0.01, "H2": 0.11, "H3": 0.0, "H4": 0.02, "H5": 0.12, "H6": 0.03, "H7": 0.02, "H8": 0.04, "H9": 0.05, "H10": 0.03}, "mean_basin_volumes_Å3": {"Ti": 9.0, "C": 9.6, "P": 22.4, "H": 6.3, "Cl": 32.4}}, "structure": {"cell": {"a": 6.643, "b": 6.902, "c": 12.78, "alpha": 102.96, "beta": 93.1, "gamma": 108.57}, "sites": [["Ti", "2i", 0.2301, 0.0661, 0.2031], ["C", "2i", 0.0095, 0.7307, 0.2371], ["C", "2i", 0.03, 0.2737, 0.874], ["C", "2i", 0.0777, 0.3363, 0.5836], ["C", "2i", 0.1561, 0.2904, 0.6869], ["C", "2i", 0.1514, 0.8091, 0.4606], ["C", "2i", 0.1512, 0.7417, 0.0731], ["C", "2i", 0.2236, 0.7521, 0.2681], ["C", "2i", 0.3041, 0.761, 0.3816], ["P", "2i", 0.3777, 0.7589, 0.1587], ["H", "2i", 0.0825, 0.5005, 0.6018], ["H", "2i", 0.184, 0.2837, 0.9121], ["H", "2i", 0.1614, 0.9741, 0.4719], ["H", "2i", 0.1863, 0.3206, 0.5236], ["H", "2i", 0.1541, 0.7497, -0.0105], ["H", "2i", 0.1962, 0.1453, 0.6672], ["H", "2i", 0.2006, 0.7906, 0.5396], ["H", "2i", 0.3035, 0.4167, 0.7293], ["H", "2i", 0.3167, 0.6063, 0.3817], ["H", "2i", 0.4663, 0.8757, 0.4066], ["Cl", "2i", 0.0527, 0.8223, 0.7854], ["Cl", "2i", 0.4059, 0.2304, 0.0861], ["Cl", "2i", 0.4362, 0.2493, 0.3607]], "relaxed_in": "r²SCAN+rVV10", "starting_structure": "a measured one from the Crystallography Open Database"}, "ground_state": {"method": "r²SCAN+rVV10", "program": "our DFT code", "energy_above_hull_meV_per_atom": 96, "magnetic_order": "none"}, "run_times": {"this_property": ["Our DFT code, r²SCAN+rVV10 single point with Bader charges (46 atoms, 90 k-points): 41 s on 16 vCPUs (AMD EPYC)."]}}